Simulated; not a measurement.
{"film": "amorphous In–Ga oxide (In:Ga = 1:1)", "defect": "one added H", "method": "Plane-wave PAW DFT in VASP 6.6.1, with the potentials In_d, Ga_d_GW, Zn, O and H, at 450 eV, in a periodic amorphous cell of about 72 metal atoms, made self-consistent at the one k-point (¼, ¼, ¼). Each run begins with a rough one in PBEsol, which in a charged cell gives a BRMIX warning, as it starts from neutral atoms. Every run is a single point at a structure that r²SCAN relaxed in our DFT code, in a cell that a learned potential had quenched. A defect's structure is a minimum from a search about one site. It needn't be the lowest there, nor its charge the stable one. The cell has one defect for about 100 O, and a uniform background cancels any charge. Its O are matched to the perfect film's by the least movement, which also names any vacant site, and a distance from the defect is from the nearest of that site and its H. r²SCAN and LAK are meta-GGAs, and HSE06 is a screened hybrid. A shift is a core electron's binding energy, as XPS sees it, less its element's mean in the perfect cell. An initial-state shift has no hole, and is that of the depth of r²SCAN's 1s level, for the metals too. A shift with the hole comes from the cost in total energy of taking an electron from one atom's O 1s, In 3d, Ga 2p or Zn 2p shell and out of the cell, while the valence electrons relax, without spin, and the atoms and the other core electrons are held. That cost less the 1s level's depth is set against its mean over eight O, or two atoms of that metal, drawn at random from the perfect cell, and the difference is added to the initial-state shift. A defect's cell is aligned with the perfect one on the levels of the half of the atoms that lie furthest from the defect. The atoms described are any hydroxyl's O, the nearest metal to any H on metal and, where electrons are trapped, the nearby metal or pair of metals whose spheres gain most s electrons in r²SCAN. Beside an H, those must also match the metals that hold the electrons in our DFT code. If that leaves no O or no metal, the most changed one is added, which is that within 4 Å whose 1s level the defect moves most, up or down. In, Ga and Zn count as bonded to O within 2.65, 2.35 and 2.5 Å, and to H within 2.45, 2.2 and 2.25, and H to O within 1.3.", "film's_making": "The film is modelled by 8 cubic, periodic and stoichiometric cells of 180 atoms, with no surface and no hydrogen of their own. A learned potential cooled each from a melt, at 10 K/ps from 1,900 to 700 K, at no pressure. r²SCAN relaxed the cells to zero pressure, though a cube keeps a shear stress of about 1 GPa, and aged them: it put a vacancy (neutral, and +2) or a proton at each O, or a hydride beside each metal atom, relaxed, undid that and relaxed again, and kept any form that was over 0.04 eV lower with no O–O or metal–metal bond. A wider search can still find lower ones. A sputtered or ALD film isn't made so, and its structure may differ.", "known_errors": "An initial-state shift can have the wrong sign beside a defect: in our first 450 or so defects, r²SCAN's hole added 0.4 to 1.0 eV at a hydroxyl, and took 0.3 to 1.0 eV from a metal with trapped electrons, 0.2 ± 0.1 from a hydride's metal and 0.1 ± 0.2 from an O beside a vacancy. Beside a charged defect that was alone, with no free carriers, the shifts would be roughly 0.2 eV higher for each positive charge and lower for each negative one, which can be 100% of them, and that isn't added. The few drawn atoms leave the zero of the shifts with a hole unsure by about 0.04 eV, or 8% of a shift of 0.5 eV. In five defects' cells, a cutoff of 600 eV or four k-points moved r²SCAN's shifts by at most 0.01 eV, or 2% of their mean size. Between gases, such shifts were within about 5% of those of PySCF with all electrons, though each metal had only two or three gases. No larger cell was tried, and no second code has repeated a film.", "lab_check": "Against hydroxyls' measured O 1s shifts in eight crystalline hydroxides and oxyhydroxides, r²SCAN's were 14% (0.16 eV) off on average, mostly too small, which passes our bar of 25%. LAK's and HSE06's were 12% off. In amorphous InGaZnO₄, ZnGa₂O₄ and ZnAl₂O₄, seven separations of O 1s from a metal's line, less the same in that metal's own oxide, were 92% (0.23 eV) off in r²SCAN, which misses that bar, though the sources themselves scatter by 0.1 to 0.3 eV. The shifts of metal–metal bonds in GaSe and InSe had the right sign and were 33% too small, but are too few for a test. No shift at a vacancy or a hydride was checked.", "series": "XPS shifts: added H atoms in amorphous In–Ga oxide (In:Ga = 1:1)", "cell": {"name": "cell 4, site 91", "atoms_with_no_defect": "In36 Ga36 O108", "side_Å": 13.31, "film's_density_g/cm³": 6.02}, "charge": "+1", "hydrogen_is": "a hydroxyl", "atoms_within_4_Å_of_the_defect_or_described_below,_by_their_numbers_in_this_cell,_xyz_in_Å": "H 180: 0.00 0.00 0.00; O 166: 0.31 0.87 -0.32; O 104: -0.94 -1.92 -0.15; O 79: 0.07 -0.15 2.21; In 17: 2.38 0.54 -0.94; In 1: 0.88 1.81 1.79; In 21: -0.60 1.40 -2.28; O 116: 2.06 -1.58 -1.19; In 22: -2.07 0.01 2.21; Ga 54: -1.49 -1.84 -1.90; O 154: 2.81 0.78 1.10; O 80: -1.81 -0.24 -2.67; Ga 64: 1.25 -1.52 2.60; O 91: 1.28 0.52 -3.06; In 5: 0.73 -3.28 -0.34; O 178: -3.35 0.39 0.61; O 155: -2.04 2.51 -1.11; O 152: 2.05 -2.63 1.35; O 159: -1.25 1.96 2.77; O 137: 0.10 -2.71 -2.56; O 119: 0.38 3.30 -1.96; O 164: -0.10 3.74 1.06", "about_this_form": ["The film doesn't go back once this defect is undone, so its changes include a lasting rearrangement."], "atoms": [{"line": "O 1s of atom 166", "is": "a hydroxyl's O", "neighbours_(and_how_many_O_each_metal_has)": "In at 2.18 Å (6 O), In at 2.22 Å (6 O), In at 2.38 Å (7 O); H at 0.980 Å", "from_the_defect_Å": 0.98, "in_the_perfect_film": "In at 2.18 Å (6 O), In at 2.21 Å (6 O), In at 2.28 Å (7 O), In at 2.30 Å (6 O)", "moved_from_there_Å": 0.19, "initial-state_shift_in_r²SCAN_eV": 1.15, "of_which_the_change_from_the_perfect_film_eV": 0.98, "shift_with_the_hole_eV": {"r²SCAN": 1.69, "LAK": 1.85, "HSE06": 1.72}}, {"line": "In 3d of atom 22", "is": "the most changed metal within 4 Å", "neighbours": "O at 2.09, 2.14, 2.14, 2.19 and 2.28 Å; nearest metal In at 3.03 Å", "from_the_defect_Å": 3.03, "in_the_perfect_film": "O at 2.08, 2.10, 2.21, 2.27, 2.30 and 2.42 Å; nearest metal In at 3.09 Å", "moved_from_there_Å": 1.29, "initial-state_shift_in_r²SCAN_eV": 0.76, "of_which_the_change_from_the_perfect_film_eV": 0.24, "shift_with_the_hole_eV": {"r²SCAN": 0.71, "LAK": 0.74, "HSE06": 0.74}}], "other_atoms_within_4_Å": {"columns": "the atom (and its neighbours), its distance from the defect in Å, its initial-state shift in r²SCAN, and the change in that from the perfect film, in eV", "rows": ["O 104 (In2Ga, was In3Ga) 2.14 0.07 -0.51", "O 79 (In2Ga, was In3Ga) 2.21 0.08 0.10", "In 17 (6 O) 2.61 0.11 -0.08", "In 1 (7 O) 2.69 0.45 0.23", "In 21 (6 O) 2.74 0.14 -0.04", "O 116 (In4) 2.85 0.11 -0.06", "Ga 54 (4 O) 3.03 -0.12 -0.23", "O 154 (In3Ga) 3.12 0.03 -0.02", "O 80 (In2Ga) 3.23 0.30 -0.09", "Ga 64 (4 O) 3.26 -0.34 0.06", "O 91 (In3Ga) 3.36 0.67 -0.12", "In 5 (7 O) 3.38 -0.08 -0.20", "O 178 (InGa2) 3.42 0.57 0.06", "O 155 (InGa2) 3.42 0.03 -0.12", "O 152 (In3Ga) 3.60 -0.23 -0.04", "O 159 (In4) 3.61 0.23 0.25", "O 137 (In2Ga2) 3.73 -0.33 -0.13", "O 119 (In2Ga2) 3.86 0.09 -0.05", "O 164 (In3Ga) 3.89 0.19 0.15"]}, "initial-state_shifts_in_r²SCAN_of_the_cell's_107_O_other_than_a_hydroxyl's": {"mean_change_from_the_perfect_film_of_the_13_within_4_Å_eV": -0.04, "greatest_eV": {"here": 0.99, "at_the_same_sites_in_the_perfect_film": 0.99}, "number_over_+0.8_eV": {"here": 1, "at_the_same_sites_in_the_perfect_film": 1}}, "rough_addition_to_the_shifts_beside_the_defect_if_it_were_alone,_with_no_background_or_free_carriers,_as_a_point_charge_in_the_film's_calculated_static_permittivity_eV": 0.2, "mean_seconds_for_one_hole_on_16_vCPUs,_with_the_last_two_starting_from_r²SCAN's_orbitals": {"the start in PBEsol": 254, "r²SCAN": 354, "LAK": 428, "HSE06": 2396}, "run_times": ["r²SCAN ground state, with core levels and field gradients, in VASP, 2 runs (180 to 181 atoms): 604 to 800 s each on 16 vCPUs (AMD EPYC).", "single points with a core hole in r²SCAN, then LAK, then HSE06, in VASP, 2 runs (181 atoms): 3,176 to 3,692 s each on 16 vCPUs (Intel Xeon).", "LAK ground state, with core levels and field gradients, in VASP (181 atoms): 1,155 s on 16 vCPUs (AMD EPYC).", "HSE06 ground state, with core levels and field gradients, in VASP (181 atoms): 3,459 s on 16 vCPUs (AMD EPYC)."]}